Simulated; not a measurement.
{"series": "Dopants on 1.39% of the N sites of GaN (6.1×10²⁰ cm⁻³)", "what_changes": "the dopant", "about": "These values are gathered from the members' own records, and the series may have further members that aren't given here. A pair of members is compared in the methods that have both. The methods disagree on it if two put it in opposite orders, each by more than any stated margin, and it's otherwise too close to tell if one is within that margin. Signs are counted likewise. A percentage is null where the mean size is within the margin. Agreement between methods doesn't show that they're right.", "quantities": [{"quantity": "free electrons for each dopant, with holes negative", "methods_and_checks": ["Plane-wave PAW calculations in VASP 6.6.1 (our patched build) of ordered supercells with the undoped lattice, on r²SCAN's structures (with rVV10 in a layered host), with no spin–orbit coupling. Our own script unfolds their bands onto the host's."], "agreement": {"margin": 0.15, "all methods": {"on_each_pair's_order": {"agree": 44, "disagree": 0, "too_close_to_tell": 34}}, "TASK against r²SCAN": {"on_each_pair's_order": {"agree": 44, "disagree": 0, "too_close_to_tell": 34}, "mean_difference": 0.0, "mean_absolute_difference_as_percent_of_the_mean_size": 0.0}, "LAK against r²SCAN": {"on_each_pair's_order": {"agree": 44, "disagree": 0, "too_close_to_tell": 34}, "mean_difference": 0.0, "mean_absolute_difference_as_percent_of_the_mean_size": 0.0}}}, {"quantity": "the change in the gap between the host's band edges, at the undoped lattice, in eV", "methods_and_checks": ["Plane-wave PAW calculations in VASP 6.6.1 (our patched build) of ordered supercells with the undoped lattice, on r²SCAN's structures (with rVV10 in a layered host), with no spin–orbit coupling. Our own script unfolds their bands onto the host's. None of these functionals has the carriers' dynamical screening, which narrows a real doped crystal's gap, and only the hybrid has part of their exchange. The gap's narrowing by carriers missed our check: for Si in β-Ga₂O₃ and Zn in GaAs, HSE06 gave only about 12% of that inferred from measurements, and the meta-GGAs about 5%. For 11 isovalent dopants in tetrahedral hosts and In₂O₃, HSE06's change of gap, with the lattice free, always had the measured sign, and a median error of 0.02 eV, or 18% (15 to 34% in the meta-GGAs). It missed our check on the differences between one host's dopants. The array's shape matters. For 147 dopants in two shapes of cell, scaled to one concentration, r²SCAN's change of gap differed by a median of 0.012 eV (28% of it), and for one in ten by over 0.04 eV, or more than its own size. The edges are the host's own, at Γ and at Γ, and each is the mean of any states that the dopant splits, at one k-point of the cell. Its own states, a split-off one or another valley may lie further into the gap."], "agreement": {"margin": 0.01, "all methods": {"on_each_pair's_order": {"agree": 59, "disagree": 0, "too_close_to_tell": 7}}, "LAK against TASK": {"on_each_pair's_order": {"agree": 61, "disagree": 0, "too_close_to_tell": 5}, "mean_difference": 0.00692, "mean_absolute_difference_as_percent_of_the_mean_size": 9.6}, "r²SCAN against TASK": {"on_each_pair's_order": {"agree": 48, "disagree": 0, "too_close_to_tell": 7}, "mean_difference": 0.0104, "mean_absolute_difference_as_percent_of_the_mean_size": 16.6}}}, {"quantity": "the change in the gap once the lattice is free, in eV", "methods_and_checks": ["Plane-wave PAW calculations in VASP 6.6.1 (our patched build) of ordered supercells with the undoped lattice, on r²SCAN's structures (with rVV10 in a layered host), with no spin–orbit coupling. Our own script unfolds their bands onto the host's. None of these functionals has the carriers' dynamical screening, which narrows a real doped crystal's gap, and only the hybrid has part of their exchange. The gap's narrowing by carriers missed our check: for Si in β-Ga₂O₃ and Zn in GaAs, HSE06 gave only about 12% of that inferred from measurements, and the meta-GGAs about 5%. For 11 isovalent dopants in tetrahedral hosts and In₂O₃, HSE06's change of gap, with the lattice free, always had the measured sign, and a median error of 0.02 eV, or 18% (15 to 34% in the meta-GGAs). It missed our check on the differences between one host's dopants. The array's shape matters. For 147 dopants in two shapes of cell, scaled to one concentration, r²SCAN's change of gap differed by a median of 0.012 eV (28% of it), and for one in ten by over 0.04 eV, or more than its own size. The edges are the host's own, at Γ and at Γ, and each is the mean of any states that the dopant splits, at one k-point of the cell. Its own states, a split-off one or another valley may lie further into the gap. To that is added the undoped host's change of gap, in r²SCAN, under the strain that would free the doped cell."], "agreement": {"margin": 0.01, "all methods": {"on_each_pair's_order": {"agree": 60, "disagree": 0, "too_close_to_tell": 6}}, "LAK against TASK": {"on_each_pair's_order": {"agree": 60, "disagree": 0, "too_close_to_tell": 6}, "mean_difference": 0.00717, "mean_absolute_difference_as_percent_of_the_mean_size": 8.5}, "r²SCAN against TASK": {"on_each_pair's_order": {"agree": 49, "disagree": 0, "too_close_to_tell": 6}, "mean_difference": 0.0105, "mean_absolute_difference_as_percent_of_the_mean_size": 12.8}}}, {"quantity": "the Fermi level's depth into the conduction band, in eV", "methods_and_checks": ["Plane-wave PAW calculations in VASP 6.6.1 (our patched build) of ordered supercells with the undoped lattice, on r²SCAN's structures (with rVV10 in a layered host), with no spin–orbit coupling. Our own script unfolds their bands onto the host's. The rise of the absorption edge, or of the Fermi level over the valence edge, missed our check: for 10 donors in oxides and GaN, HSE06's was always above the measured one, by a median of 0.24 eV, or 82%, and the meta-GGAs' by 0.23 to 0.29 eV. It had the right order in 39 of the 41 pairs of one lab's samples that differ by over 0.05 eV. Between two shapes of cell, for 120 donors and acceptors in r²SCAN, the dopant's effect on the Fermi level differed by a median of 0.006 eV (2% of its depth), and for one in ten by over 0.04 eV (9%). Its effect on the mass differed by under 4% of the mass for nine in ten."], "agreement": {"margin": 0.03, "all methods": {"on_each_pair's_order": {"agree": 4, "disagree": 0, "too_close_to_tell": 6}}, "TASK against r²SCAN": {"on_each_pair's_order": {"agree": 4, "disagree": 0, "too_close_to_tell": 6}, "mean_difference": -0.0212, "mean_absolute_difference_as_percent_of_the_mean_size": 2.1}, "LAK against r²SCAN": {"on_each_pair's_order": {"agree": 4, "disagree": 0, "too_close_to_tell": 6}, "mean_difference": -0.0394, "mean_absolute_difference_as_percent_of_the_mean_size": 3.8}}}, {"quantity": "the electrons' optical mass, in free electron masses", "methods_and_checks": ["Plane-wave PAW calculations in VASP 6.6.1 (our patched build) of ordered supercells with the undoped lattice, on r²SCAN's structures (with rVV10 in a layered host), with no spin–orbit coupling. Our own script unfolds their bands onto the host's. The masses missed our check against measured plasma energies: for 10 pairs of host and dopant, HSE06's median error was 32%, and the meta-GGAs' 19 to 34%. In HSE06, Mo in In₂O₃ got no mass, and counts as a miss. P in Ge was within 1%, Sn in In₂O₃ about 10% too light, C in GaAs 45% too heavy, and Nb in SrTiO₃ 65% too light. Two labs' masses for Al in ZnO themselves differ by a factor of 1.8. Between two shapes of cell, for 120 donors and acceptors in r²SCAN, the dopant's effect on the Fermi level differed by a median of 0.006 eV (2% of its depth), and for one in ten by over 0.04 eV (9%). Its effect on the mass differed by under 4% of the mass for nine in ten."], "agreement": {"margin": 0.04, "all methods": {"on_each_pair's_order": {"agree": 4, "disagree": 0, "too_close_to_tell": 6}}, "TASK against r²SCAN": {"on_each_pair's_order": {"agree": 4, "disagree": 0, "too_close_to_tell": 6}, "mean_difference": -0.0102, "mean_absolute_difference_as_percent_of_the_mean_size": 2.6}, "LAK against r²SCAN": {"on_each_pair's_order": {"agree": 4, "disagree": 0, "too_close_to_tell": 6}, "mean_difference": 0.002, "mean_absolute_difference_as_percent_of_the_mean_size": 0.8}}}, {"quantity": "the electrons' optical mass over that of the undoped host's rigid bands with as many, less one, in %", "methods_and_checks": ["Plane-wave PAW calculations in VASP 6.6.1 (our patched build) of ordered supercells with the undoped lattice, on r²SCAN's structures (with rVV10 in a layered host), with no spin–orbit coupling. Our own script unfolds their bands onto the host's. Between two shapes of cell, for 120 donors and acceptors in r²SCAN, the dopant's effect on the Fermi level differed by a median of 0.006 eV (2% of its depth), and for one in ten by over 0.04 eV (9%). Its effect on the mass differed by under 4% of the mass for nine in ten."], "agreement": {"margin": 8.0, "all methods": {"on_each_pair's_order": {"agree": 0, "disagree": 0, "too_close_to_tell": 10}}, "TASK against r²SCAN": {"on_each_pair's_order": {"agree": 0, "disagree": 0, "too_close_to_tell": 10}, "mean_difference": 0.0, "mean_absolute_difference_as_percent_of_the_mean_size": null}, "LAK against r²SCAN": {"on_each_pair's_order": {"agree": 0, "disagree": 0, "too_close_to_tell": 10}, "mean_difference": 0.0, "mean_absolute_difference_as_percent_of_the_mean_size": null}}}, {"quantity": "the rise of the vertical absorption edge with electrons, at the undoped lattice, in eV", "methods_and_checks": ["Plane-wave PAW calculations in VASP 6.6.1 (our patched build) of ordered supercells with the undoped lattice, on r²SCAN's structures (with rVV10 in a layered host), with no spin–orbit coupling. Our own script unfolds their bands onto the host's. None of these functionals has the carriers' dynamical screening, which narrows a real doped crystal's gap, and only the hybrid has part of their exchange. The rise of the absorption edge, or of the Fermi level over the valence edge, missed our check: for 10 donors in oxides and GaN, HSE06's was always above the measured one, by a median of 0.24 eV, or 82%, and the meta-GGAs' by 0.23 to 0.29 eV. It had the right order in 39 of the 41 pairs of one lab's samples that differ by over 0.05 eV."], "agreement": {"margin": 0.03, "all methods": {"on_each_pair's_order": {"agree": 8, "disagree": 0, "too_close_to_tell": 2}}, "TASK against r²SCAN": {"on_each_pair's_order": {"agree": 8, "disagree": 0, "too_close_to_tell": 2}, "mean_difference": -0.0356, "mean_absolute_difference_as_percent_of_the_mean_size": 3.1}, "LAK against r²SCAN": {"on_each_pair's_order": {"agree": 8, "disagree": 0, "too_close_to_tell": 2}, "mean_difference": -0.0442, "mean_absolute_difference_as_percent_of_the_mean_size": 3.9}}}, {"quantity": "the lattice's mean linear strain over the dopants' density, in Å³", "methods_and_checks": ["r²SCAN in VASP 6.6.1 (our patched build): the stress of an ordered supercell, relaxed at the undoped lattice, over the host's stiffness. Against measured lattices, for 17 dopants in Si, Ge, diamond, GaAs, GaSb and two oxides, the median error in the strain over the dopants' density was 0.25 Å³, or 9%, with every sign right, which passed our check. In those oxides, Nb's in SrTiO₃ was 1% too large, and Sn's in In₂O₃ 37% too small. It has no layered host."]}, {"quantity": "the scattering potential for electrons, in eV Å³", "methods_and_checks": ["Plane-wave PAW calculations in VASP 6.6.1 (our patched build) of ordered supercells with the undoped lattice, on r²SCAN's structures (with rVV10 in a layered host), with no spin–orbit coupling. Our own script unfolds their bands onto the host's. The array folds host states near the conduction edge onto each other, and the dopant's self-consistent potential mixes them. The scattering potential is the root-mean-square matrix element between those that first become nearly level, about 0.65 eV from the edge and 0.40 Å⁻¹ apart, times the cell's volume. Where a second band is nearly level at the same wavevector, the mean includes the element with it too, which may be zero by symmetry. In the Born approximation the rate of scattering between them goes as its square. It isn't a mobility, and says nothing of scattering between other states. It's left out where the dopant mixes them strongly with further levels. It hasn't been checked against measurements."], "agreement": {"margin": 10.0, "all methods": {"on_each_pair's_order": {"agree": 42, "disagree": 0, "too_close_to_tell": 3}}, "LAK against TASK": {"on_each_pair's_order": {"agree": 42, "disagree": 0, "too_close_to_tell": 3}, "mean_difference": -4.6, "mean_absolute_difference_as_percent_of_the_mean_size": 5.1}, "r²SCAN against TASK": {"on_each_pair's_order": {"agree": 33, "disagree": 0, "too_close_to_tell": 3}, "mean_difference": -12.1, "mean_absolute_difference_as_percent_of_the_mean_size": 13.6}}}, {"quantity": "the gap between the cell's own filled and empty bands, at the undoped lattice, in eV", "methods_and_checks": ["Plane-wave PAW calculations in VASP 6.6.1 (our patched build) of ordered supercells with the undoped lattice, on r²SCAN's structures (with rVV10 in a layered host), with no spin–orbit coupling. Our own script unfolds their bands onto the host's. It's over the k-points that were run, and counts the dopant's own bands. It's negative where they overlap, and isn't given where the carriers are clearly free or a band is partly filled. "], "agreement": {"margin": 0.01, "all methods": {"on_each_pair's_order": {"agree": 10, "disagree": 0}}, "TASK against r²SCAN": {"on_each_pair's_order": {"agree": 10, "disagree": 0}, "mean_difference": 0.588, "mean_absolute_difference_as_percent_of_the_mean_size": 34.4}, "LAK against r²SCAN": {"on_each_pair's_order": {"agree": 10, "disagree": 0}, "mean_difference": 0.327, "mean_absolute_difference_as_percent_of_the_mean_size": 19.2}}}]}